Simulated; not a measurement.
{"formula": "Ba3SrO4", "space_group": "Cmmm", "property": "Seebeck coefficient against doping and temperature", "of": {"carriers": "electrons"}, "method": {"name": "Boltzmann equation at a constant relaxation time, on r²SCAN's bands with spin–orbit coupling", "program": "The DFT code and BoltzTraP2 26.3.1"}, "notes": ["BoltzTraP2 interpolated the bands from 273 k-points that symmetry leaves distinct, and misses further points near the edges by about 1 meV.", "Each mass is that of one parabolic band with as many electrons and the same conductivity or Seebeck coefficient.", "The values without an axis are for grains of all orientations side by side.", "While one sign of carrier conducts, the coefficient depends on how the relaxation time changes with energy, and not on its length. The second set of values has scattering in proportion to the density of states, which in doped crystals missed measurements by more, nearly always falling short, and sometimes had the wrong sign.", "The highest power factor is sought among the dopings of 10¹⁷ to 10²¹ per cm³ that give the coefficient the carriers' own sign, and leave the Fermi level within 0.5 eV of the gap.", "Doping only moves the Fermi level in the static crystal's bands, which is crude at 10²¹ per cm³. Phonon drag and polarons are left out, and whether the crystal can be so doped or so heated isn't calculated.", "The remaining notes are on the crystal's structure and ground state.", "The gap in r²SCAN is typically 20 to 30% too narrow, by our tests."], "caution": "Some of these results are doubtful; see the notes after them.", "values": {"net_doping_per_cm3": [1e+18, 1e+19, 1e+20, 1e+21], "seebeck_coefficient_microvolt_per_K": {"300 K": [-474, -285, -133, -37], "600 K": [-594, -398, -213, -72], "900 K": [-655, -457, -265, -103]}, "seebeck_coefficient_with_scattering_by_density_of_states_microvolt_per_K": {"300 K": [-376, -192, -78, -24], "600 K": [-506, -312, -149, -48], "900 K": [-580, -384, -202, -71]}, "seebeck_coefficient_by_axis_microvolt_per_K": {"a": {"300 K": [-482, -293, -136, -38], "600 K": [-599, -402, -216, -73], "900 K": [-658, -460, -267, -103]}, "b": {"300 K": [-462, -274, -127, -37], "600 K": [-586, -390, -208, -71], "900 K": [-649, -452, -261, -102]}, "c": {"300 K": [-483, -293, -136, -38], "600 K": [-599, -402, -216, -74], "900 K": [-659, -461, -268, -105]}}, "conductivity_over_relaxation_time_1e18_per_ohm_m_s": {"300 K": [0.051, 0.51, 5.0, 50], "600 K": [0.051, 0.5, 5.0, 50], "900 K": [0.05, 0.5, 5.0, 50]}, "conductivity_over_relaxation_time_by_axis_1e18_per_ohm_m_s": {"a": {"300 K": [0.045, 0.45, 4.7, 48], "600 K": [0.047, 0.47, 4.8, 48], "900 K": [0.048, 0.48, 4.8, 48]}, "b": {"300 K": [0.061, 0.6, 5.5, 52], "600 K": [0.056, 0.56, 5.4, 51], "900 K": [0.054, 0.54, 5.3, 51]}, "c": {"300 K": [0.046, 0.46, 4.9, 50], "600 K": [0.048, 0.49, 4.9, 50], "900 K": [0.049, 0.49, 5.0, 50]}}, "fermi_level_above_the_conduction_band_bottom_eV": {"300 K": [-0.07, 0.0, 0.09, 0.33], "600 K": [-0.2, -0.08, 0.06, 0.33], "900 K": [-0.37, -0.19, 0.01, 0.31]}, "conductivity_mass_in_electron_masses": {"300 K": [0.55, 0.56, 0.56, 0.57], "600 K": [0.56, 0.56, 0.56, 0.57], "900 K": [0.56, 0.56, 0.56, 0.57]}, "seebeck_mass_in_electron_masses": {"300 K": [0.86, 0.91, 1.1, 1.2], "600 K": [1.1, 1.1, 1.2, 1.2], "900 K": [1.2, 1.2, 1.2, 1.2]}, "highest_power_factor_over_relaxation_time_1e10_W_per_m_K2_s": {"300 K": 9.4, "600 K": 29, "900 K": 54}, "doping_at_that_power_factor_per_cm3": {"300 K": 2e+20, "600 K": 4e+20, "900 K": 7e+20}, "seebeck_coefficient_at_that_power_factor_microvolt_per_K": {"300 K": -102, "600 K": -120, "900 K": -123}, "gap_of_these_bands_eV": 2.35}, "structure": {"cell": {"a": 7.719, "b": 10.903, "c": 3.853}, "sites": [["Ba", "2a", 0, 0, 0], ["Ba", "4f", 0.25, 0.25, 0.5], ["Sr", "2b", 0.5, 0, 0], ["O", "4h", 0.2595, 0, 0.5], ["O", "4i", 0, 0.2559, 0]], "relaxed_in": "r²SCAN", "starting_structure": "a calculated one from the Alexandria database"}, "ground_state": {"method": "r²SCAN", "program": "dft", "energy_above_hull_meV_per_atom": 24, "magnetic_order": "none"}, "notes_on_the_results": {"notes": ["The bands have a gap of 2.35 eV, against a gap of 2.44 eV without spin–orbit coupling.", "Within 0.3 eV of their bottom, the conduction bands have minima at the zone-boundary point k = (0, 1, 0.5) (one valley), at Γ (one valley, 0.04 eV higher) and at the zone-boundary point k = (0, 1, 0.5) (one valley, 0.08 eV higher). Here k is in the reciprocal axes of the conventional cell. Valleys with a barrier of under 15 meV between them count as one."], "on_the_method": {"known_error": "In our only tests with gaps over 1 eV in r²SCAN, on three oxides and TiCoSb, whose gaps reach 2.2 eV, it fell short of all 14 measured coefficients, typically by a third."}}, "run_times": {"this_property": ["r²SCAN+SOC single point with band energies, 3 runs (8 atoms, 54 k-points): from 10 s (bands at 48 k-points) to 23 s (bands at 198 k-points) on 16 vCPUs (AMD EPYC), summing to 43 s.", "BoltzTraP2, band interpolation and Boltzmann transport (8 atoms, 9 bands, 273 irreducible k-points): 5 s on 4 vCPUs (AMD EPYC).", "BoltzTraP2, band interpolation and search for valleys (8 atoms, 9 bands, 273 irreducible k-points): 3 s on 4 vCPUs (AMD EPYC).", "Together these used 12 vCPU-minutes."]}}